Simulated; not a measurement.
{"formula": "TaRu2Zn", "space_group": "P4/mmm", "property": "Mössbauer parameters", "of": {"nucleus": "99Ru"}, "method": {"name": "r²SCAN", "program": "dft", "known_error": "In our tests its isomer shifts missed 11 measured ones by 0.06 mm/s on average, of a range of 1.9."}, "notes": ["The parameters are for atoms at rest. Velocities are for the γ ray of 89.4 keV. The coupling is eQVzz, for the excited level's tabulated quadrupole moment Q of +231 mb (Stone, IAEA, INDC(NDS)-0833, 2021).", "The isomer shift is against Ru metal, from the density at the nucleus by a straight line that is fitted to the measured shifts of 11 sites. Four of those are complex ions, which we calculated in salts of our own choice. We haven't compared this nucleus's calculated couplings with measured ones.", "Spin–orbit coupling is left out, which can move the gradients at and beside Ta. In our tests it moved some heavy elements' by next to nothing, and Bi's in Bi₂Se₃ by over half."], "structure": {"cell": {"a": 3.125, "c": 5.944}, "sites": [["Ta", "1a", 0, 0, 0], ["Ru", "2h", 0.5, 0.5, 0.2563], ["Zn", "1b", 0, 0, 0.5]], "relaxed_in": "r²SCAN", "starting_structure": "a calculated one from the Open Quantum Materials Database"}, "values": {"sites": {"Ru": {"isomer_shift_mm_per_s": -0.27, "quadrupole_coupling_mm_per_s": -0.51, "Vzz_1e21_V_per_m2": -6.58, "asymmetry": 0, "Vzz_axis": "along c (towards a neighbouring Ru)"}}}, "ground_state": {"method": "r²SCAN", "program": "dft", "energy_above_hull_meV_per_atom": 0, "magnetic_order": "none"}, "notes_on_the_results": {"notes": ["By Löwdin's projections, Ru's d orbitals hold 7.55 electrons, and dxy + dx²−y² − (dxz + dyz)/2 − dz² is −0.07, with z along the axis of Vzz. These counts move charge from anions to cations, so they compare only between sites with like neighbours, and to about 0.03 electron. A positive imbalance makes Vzz more positive, but uneven p orbitals, which aren't counted, often outweigh it."]}, "run_times": {"this_property": ["r²SCAN single point with electric field gradients (4 atoms, 16,848 k-points): 16 s on 16 vCPUs (AMD EPYC).", "r²SCAN single point with electric field gradients (4 atoms, 6,776 k-points): 23 s on 4 vCPUs (AMD EPYC).", "r²SCAN single point (4 atoms, 3,584 k-points): 18 s on 4 vCPUs (AMD EPYC).", "Together these used 7.0 vCPU-minutes."]}}